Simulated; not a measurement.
{"material": "amorphous Ta₈₂Si₁₈ oxide", "family": "optical oxide films and glasses", "design": {"base": "Ta", "second": "Si", "second_percent": 18, "third": null, "third_percent": 0, "fourth": null, "fourth_percent": 0}, "nominal_atomic_percent": {"O": 70.67, "Si": 5.28, "Ta": 24.05}, "method": "One cell of this glass, which learned potentials quenched from the melt and DFT then relaxed. One cell's values scatter about the glass's. Springs kept the hot anions from pairing. So fast a quench leaves more disorder than a real glass has, and the composition may really crystallise or unmix. VASP then calculated the cells in r²SCAN+rVV10 at one k-point, without spin. A learned potential proposes how the ions follow a strain or a field, and directions in which it slides are pinned. That can leave one cell's modulus a fifth too high. The moduli are Voigt's averages, an upper bound. Neighbours are counted within 1.32 times the cation's usual distance to its three nearest anions, and their means are over the cations. The mean bond length averages each kind of bond's median. The formation energy is from the elements' crystals and molecules, with no correction. The electrons' responses are plain r²SCAN's. The spectrum is of independent electrons on a finer mesh, with the empty bands raised by HSE06's shift. Tauc's line is fitted where α is 30,000 to 200,000 per cm, and no gap is given where it ends well below the cells' lowest transitions. The index is at 633 nm, from ε∞ in a finite field, with that spectrum's dispersion.", "check_against_measurements": {"summary": "Against measurements on dense films and bulk glasses of oxides and oxynitrides, this method's mean error, and its root-mean-square error in a change, were: density 1% low and 5% (45 cases); Young's modulus 18% low and 21% (29 cases); index 1% high and 3% (34 cases); dielectric constant κ 3% low and 37% (76 cases); Tauc gap 13% low and 23% (31 cases, and 1 with no value). Over amorphous materials of all sorts, they were 1% high and 2% for 50 bond lengths, and 1% high and 13% for 53 coordination numbers. No formation energy or thermal conductivity was compared.", "properties": {"density": {"bar": "met", "least_change_taken_as_resolved": "12%"}, "Young's modulus": {"bar": "missed, with an error in a change of 21% (23% among films), against a bar of 11% and 64% for predicting no change", "least_change_taken_as_resolved": "26%"}, "refractive index": {"bar": "missed, with an error in a change of 4.1% among films, against a bar of 3.5% and 19% for predicting no change", "least_change_taken_as_resolved": "7%"}, "dielectric constant κ": {"bar": "missed, with an error in a change of 37% (45% among films), against a bar of 15% and 90% for predicting no change", "least_change_taken_as_resolved": "57%"}, "Tauc gap": {"bar": "missed, with an error in a change of 23%, against a bar of 9% and 39% for predicting no change", "least_change_taken_as_resolved": "26%"}, "mean bond length": {"bar": "missed, with an error in a change of 2.7% among films, against a bar of 2% and 22% for predicting no change", "least_change_taken_as_resolved": "4%"}, "mean coordination number": {"bar": "missed, with an error in a change of 13% (15% among films), against a bar of 10% and 69% for predicting no change", "least_change_taken_as_resolved": "17%"}}}, "atoms_in_the_cell": {"O": 70, "Si": 5, "Ta": 24}, "density_g_per_cm3": 6.637, "youngs_modulus_gpa": 101.061, "mean_coordination": 5.414, "mean_bond_length_angstrom": 1.916, "formation_energy_ev_per_atom": -3.014, "bulk_modulus_gpa": 69.63, "shear_modulus_gpa": 40.164, "failures": [], "structure_from_the_learned_potential": {"cubic_cell_side_angstrom": 11.285, "positions_angstrom": {"O": [[8.476, 8.703, 1.178], [8.229, 6.243, 2.59], [6.189, 6.757, 4.358], [1.075, 0.057, 10.5], [5.139, 3.12, 5.06], [2.341, 3.237, 1.988], [10.99, 10.032, 1.779], [4.069, 5.65, 5.358], [6.256, 5.729, 8.025], [8.589, 10.951, 7.089], [6.268, 8.119, 2.071], [0.177, 1.757, 5.928], [6.259, 9.346, 5.655], [5.786, 2.745, 1.054], [3.596, 7.96, 6.838], [0.365, 8.645, 10.821], [8.15, 8.416, 4.034], [10.695, 4.666, 7.358], [1.632, 8.682, 4.926], [8.237, 6.649, 6.524], [7.891, 1.327, 1.385], [0.075, 2.52, 9.818], [5.381, 4.807, 10.145], [4.773, 2.811, 8.562], [0.04, 0.416, 8.234], [5.171, 6.52, 0.68], [4.953, 8.802, 10.825], [0.017, 5.353, 9.785], [9.407, 3.653, 10.991], [5.855, 11.094, 0.486], [7.17, 8.579, 8.063], [4.142, 1.325, 2.487], [8.969, 11.043, 3.17], [1.987, 1.728, 3.989], [2.212, 6.166, 3.453], [7.054, 3.158, 7.103], [4.151, 8.313, 4.033], [8.762, 3.418, 2.366], [0.752, 3.978, 4.892], [0.513, 6.355, 1.074], [10.628, 7.408, 6.099], [8.694, 1.765, 5.251], [2.982, 5.652, 0.584], [6.96, 4.906, 0.848], [6.858, 1.767, 3.603], [8.415, 4.859, 8.906], [7.235, 7.154, 10.349], [10.548, 7.718, 2.957], [3.007, 7.482, 9.509], [6.34, 11.004, 8.864], [9.371, 6.402, 0.479], [7.179, 2.8, 10.082], [6.096, 0.593, 6.306], [4.738, 4.715, 2.609], [2.613, 8.838, 0.923], [1.915, 0.379, 1.662], [4.014, 0.833, 10.276], [7.292, 4.603, 4.701], [5.926, 10.587, 3.142], [0.008, 4.478, 2.48], [10.76, 10.428, 5.932], [10.739, 1.974, 3.47], [1.426, 8.91, 7.887], [9.885, 5.606, 4.381], [3.527, 3.263, 10.872], [9.599, 7.371, 9.148], [1.627, 6.257, 6.188], [3.809, 9.842, 8.728], [9.554, 2.364, 7.978], [2.283, 1.854, 8.819]], "Si": [[2.552, 1.655, 2.466], [0.62, 2.396, 4.527], [2.991, 8.546, 8.228], [0.89, 1.213, 9.361], [3.65, 2.274, 9.595]], "Ta": [[10.161, 5.994, 2.296], [6.704, 2.145, 5.588], [0.402, 8.902, 6.275], [7.844, 3.174, 0.63], [10.095, 0.93, 6.893], [11.273, 5.462, 5.847], [9.362, 9.248, 2.648], [8.07, 6.403, 4.722], [5.38, 4.854, 4.319], [3.659, 7.552, 0.003], [6.919, 10.23, 7.175], [3.009, 7.231, 5.146], [1.764, 5.093, 2.035], [1.148, 10.14, 0.661], [8.88, 1.69, 3.247], [10.756, 6.985, 10.544], [10.129, 3.865, 9.185], [6.403, 3.89, 8.754], [7.741, 6.79, 8.487], [5.91, 0.9, 2.014], [5.044, 10.595, 10.089], [4.774, 4.42, 0.548], [5.967, 8.82, 3.809], [7.215, 6.919, 0.917]]}}, "structure_relaxed_by_dft": {"cubic_cell_side_angstrom": 11.192, "positions_angstrom": {"O": [[8.482, 8.626, 1.183], [8.053, 6.139, 2.62], [6.198, 6.757, 4.419], [0.993, 0.04, 10.455], [5.056, 3.139, 5.025], [2.489, 3.215, 1.999], [11.051, 9.821, 1.948], [3.971, 5.692, 5.358], [6.118, 5.712, 7.967], [8.512, 10.846, 7.041], [6.217, 8.113, 2.053], [0.26, 1.701, 5.92], [6.098, 9.274, 5.664], [5.736, 2.69, 1.015], [3.511, 8.029, 6.759], [0.392, 8.52, 10.821], [8.092, 8.391, 4.058], [10.558, 4.65, 7.243], [1.555, 8.712, 4.797], [8.114, 6.578, 6.538], [7.939, 1.354, 1.344], [0.094, 2.515, 9.705], [5.327, 4.76, 10.082], [4.737, 2.742, 8.498], [11.182, 0.354, 8.175], [5.122, 6.463, 0.699], [4.962, 8.681, 10.638], [0.008, 5.346, 9.632], [9.386, 3.655, 10.892], [5.896, 10.954, 0.467], [7.06, 8.58, 8.038], [4.195, 1.225, 2.499], [8.996, 10.968, 3.123], [2.097, 1.68, 4.011], [2.154, 6.199, 3.443], [7.06, 3.154, 7.056], [4.102, 8.311, 3.941], [8.855, 3.532, 2.267], [0.931, 3.934, 4.929], [0.403, 6.086, 1.037], [10.293, 7.288, 5.641], [8.713, 1.774, 5.175], [2.936, 5.63, 0.569], [6.878, 4.847, 0.834], [6.908, 1.889, 3.493], [8.308, 4.848, 8.846], [7.138, 7.123, 10.295], [10.312, 7.376, 2.889], [2.916, 7.404, 9.39], [6.153, 11.05, 8.736], [9.199, 6.27, 0.466], [7.154, 2.759, 9.971], [6.121, 0.664, 6.13], [4.714, 4.747, 2.611], [2.7, 8.82, 0.92], [1.937, 0.406, 1.661], [3.94, 0.84, 10.338], [7.215, 4.568, 4.731], [6.041, 10.545, 3.174], [0.125, 4.293, 2.563], [10.624, 10.27, 5.834], [10.774, 1.971, 3.453], [1.253, 8.788, 7.789], [9.729, 5.245, 4.328], [3.426, 3.277, 10.755], [9.484, 7.363, 9.075], [1.438, 6.476, 6.158], [3.591, 9.831, 8.737], [9.46, 2.346, 7.888], [2.269, 1.747, 8.726]], "Si": [[2.633, 1.632, 2.479], [0.74, 2.356, 4.543], [2.833, 8.519, 8.157], [0.858, 1.162, 9.28], [3.596, 2.231, 9.531]], "Ta": [[9.943, 5.589, 2.229], [6.697, 2.265, 5.471], [0.285, 8.694, 6.13], [7.793, 3.164, 0.567], [10.003, 0.901, 6.808], [11.162, 5.386, 5.719], [9.375, 9.088, 2.668], [8.129, 6.417, 4.719], [5.329, 4.901, 4.34], [3.636, 7.476, 11.148], [6.799, 10.225, 7.116], [2.949, 7.282, 5.065], [1.777, 5.046, 2.048], [1.199, 10.048, 0.711], [8.925, 1.688, 3.188], [10.622, 6.914, 10.479], [10.033, 3.838, 9.065], [6.329, 3.879, 8.666], [7.615, 6.786, 8.45], [5.957, 0.87, 1.987], [4.953, 10.512, 10.015], [4.708, 4.362, 0.574], [5.943, 8.763, 3.816], [7.137, 6.86, 0.95]]}}, "run_times": ["melt and quench on the learned potential PET-MAD-S 1.6, 6 runs (99 to 102 atoms): 7,066 to 9,658 s each on 4 vCPUs (AMD EPYC).", "r²SCAN+rVV10 relaxation in VASP, 6 runs (99 to 102 atoms): 290 to 2,780 s each on 16 vCPUs (AMD EPYC, Intel Xeon).", "r²SCAN response to a field in VASP, 4 runs (99 to 102 atoms): 1,346 to 3,065 s each on 16 vCPUs (AMD EPYC, Intel Xeon).", "r²SCAN response to a field in VASP (again, by damped steps, as the Born charges had missed their sum rule), 2 runs (99 atoms): 4,048 to 5,493 s each on 16 vCPUs (AMD EPYC).", "r²SCAN+rVV10 force constants in VASP, 4 runs (99 to 102 atoms): 420 to 906 s each on 16 vCPUs (AMD EPYC, Intel Xeon).", "r²SCAN+rVV10 elastic constants in VASP, 5 runs (99 to 102 atoms): 824 to 1,738 s each on 16 vCPUs (AMD EPYC, Intel Xeon).", "HSE06 levels in VASP, 4 runs (99 to 102 atoms): 194 to 298 s each on 16 vCPUs (AMD EPYC, Intel Xeon).", "r²SCAN optical spectrum in VASP, 4 runs (99 to 102 atoms): 552 to 1,237 s each on 16 vCPUs (AMD EPYC, Intel Xeon).", "r²SCAN+rVV10 elastic constants in VASP, with no result: 1,776 s on 16 vCPUs (AMD EPYC)."]}